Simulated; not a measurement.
{"reaction": "Zr(NMe2)3(NEtMe) → Zr(NMe2)2(NEtMe) + NMe2", "what": "Loss of NMe2 from tris(dimethylamido)(ethylmethylamido)zirconium as a radical, in the gas", "ligands": {"NMe2": "dimethylamido", "NEtMe": "ethylmethylamido"}, "about": "Each species is calculated as one uncharged molecule in vacuum, in its lowest form found, whatever its form in a real solid, liquid or vapour. Molecules are chosen to fill series, and some have never been made.", "series": ["Loss of NMe2 from M(NMe2)3(NEtMe) as a radical, in the gas", "Loss of X from Zr(NEtMe)X3 as a radical, in the gas", "Loss of NMe2 from Zr(NMe2)3Z as a radical, in the gas"], "method": {"program": "The DFT code, in Gaussian basis sets, with all electrons and scalar relativity (X2C).", "structures": "Shapes, conformers and spins were searched with the learned potential OrbMol-v2. The lowest few of each spin were then relaxed in PBE0-D3(BJ), which also gave the harmonic vibrations. That used x2c-TZVPPall on C and H, and the energies' basis on other atoms.", "energies": "Single points on those structures, each with a search for lower electronic states, in x2c-TZVPPall (quadruple zeta from K on) with added diffuse functions, and with no counterpoise correction. Open shells are unrestricted, and so is a singlet where that lowers it. Each species has the spin that is lowest in ωB97M-V, which is the main method. ωB97M(2) is a double hybrid. Its second-order term can fail badly for a partly filled d shell, above all in the first row.", "CCSD(T)": "On restricted Hartree–Fock orbitals, in x2c-TZVPPall, plus MP2's change on going to x2c-QZVPPall with added diffuse functions. Hf to Hg instead have cc-pwCVTZ-PP and cc-pwCVQZ-PP, with core potentials. The valence is correlated, with any shells just under it, and the rest is frozen. It isn't extrapolated to a complete basis.", "thermal_terms": "An ideal gas at 1 bar, of rigid rotors with PBE0-D3(BJ)'s unscaled harmonic vibrations. The entropy of modes under about 100 cm⁻¹ is damped by Grimme's formula. Only one conformer counts, so entropies and free energies of floppy molecules are rough. All the methods share these terms, and the spin–orbit shift.", "charges_and_bond_orders": "Intrinsic charges and spin populations come from the DFT code's own form of intrinsic atomic orbitals, and bond orders are Wiberg–Mayer indices in similar orbitals.", "spin_orbit_coupling": "Its shift is that of self-consistent two-component PBE0, in a triple-zeta basis with spin–orbit core potentials on heavy atoms. A light degenerate radical has its first-order lowering instead, and a free F, Cl or Br atom has its hydride's shift plus that lowering (an atom's from the DFT code's built-in PBE atom)."}, "check_against_measurements": "This reaction counts as unchecked, as the check had too few cases like it. On 30 measured transition metals' bond enthalpies (nearly all to F, Cl or methyl, and none of them to Zr or Hf), ωB97M-V is off by a mean of 18 kJ/mol (4.8%), and passes the marks that were set beforehand.", "check_of_the_search": "Of 139 random reactions that were searched again, with 2.5 times the effort and other random starts, 0 of 263 species and 2 of 32 saddles came out over 4 kJ/mol lower. The largest fall in a barrier was 41 kJ/mol (13%). The reaction enthalpies moved by a mean of 0.1 kJ/mol (0.04%). That leaves out 1 whose repeat hadn't ended.", "products_less_reactants": {"enthalpy_at_298_K_kJ_per_mol": {"ωB97M-V": 373.3, "PBE0-D3(BJ)": 355.0, "r²SCAN-D4": 344.4, "ωB97M(2)": 375.6, "CCSD(T)": 374.9}, "agreement": "The 5 values agree on its sign. They span 31 kJ/mol, or 8% of ωB97M-V's.", "its_parts_kJ_per_mol": {"ωB97M-V electronic energy": 381.8, "spin–orbit shift": 0.0, "PBE0-D3(BJ) zero-point energy": -9.8, "heating to 298 K": 1.4}, "PBE0-D3(BJ)_entropy_at_298_K_J_per_mol_K": 198, "ωB97M-V_Gibbs_energy_at_1_bar_kJ_per_mol": {"298 K": 314, "500 K": 273, "700 K": 233}, "D3(BJ)_dispersion's_part_of_PBE0's_value_kJ_per_mol": 24.2}, "the_broken_bond_in_PBE0-D3(BJ)": {"ligand": "NMe2", "distances_Å": {"Zr–N": 2.057}, "bond_order": 0.92, "relaxed_force_constant_N_per_m": 261, "ligand's_intrinsic_charge_e": -0.36, "ligand's_Bader_charge_e": -0.6, "electronic_energy_to_part_the_unrelaxed_fragments_kJ_per_mol": 388, "their_relaxation_afterwards_kJ_per_mol": {"the rest": -23, "the ligand": -1}}, "ceilings_on_the_rate": {"method": "A rough ceiling, as no path was searched: the equilibrium constant, times the rate at which the two products would rejoin if every collision of hard spheres 5 Å across did so, and at most kT/h. A barrier to rejoining, a change of spin or the need to line up makes the real rate lower, perhaps by powers of ten. It's the forward rate alone, in the high-pressure limit, so a small molecule at a reactor's pressure can be far slower, and a surface far faster. The rates aren't checked against measurements, and an error of 10 kJ/mol changes one 8-fold at 300 °C. The methods share their entropies, whose error can be tenfold too, and isn't in the spread.", "200 °C": {"log10_of_the_rate_per_s": {"ωB97M-V": -20.9, "PBE0-D3(BJ)": -18.9, "r²SCAN-D4": -17.7, "ωB97M(2)": -21.2, "CCSD(T)": -21.1}, "spread_across_methods_in_powers_of_ten": 3.5, "in_ωB97M-V": {"set_by": "the products' parting", "ΔH_kJ_per_mol": 372, "log10_of_the_prefactor_of_exp(−ΔH/RT)_per_s": 20.1}}, "300 °C": {"log10_of_the_rate_per_s": {"ωB97M-V": -13.8, "PBE0-D3(BJ)": -12.1, "r²SCAN-D4": -11.1, "ωB97M(2)": -14.0, "CCSD(T)": -13.9}, "spread_across_methods_in_powers_of_ten": 2.8, "in_ωB97M-V": {"set_by": "the products' parting", "ΔH_kJ_per_mol": 370, "log10_of_the_prefactor_of_exp(−ΔH/RT)_per_s": 20.0}}, "400 °C": {"log10_of_the_rate_per_s": {"ωB97M-V": -8.7, "PBE0-D3(BJ)": -7.3, "r²SCAN-D4": -6.5, "ωB97M(2)": -8.9, "CCSD(T)": -8.9}, "spread_across_methods_in_powers_of_ten": 2.4, "in_ωB97M-V": {"set_by": "the products' parting", "ΔH_kJ_per_mol": 369, "log10_of_the_prefactor_of_exp(−ΔH/RT)_per_s": 19.9}}}, "species": [{"species": "Zr(NMe2)3(NEtMe)", "name": "tris(dimethylamido)(ethylmethylamido)zirconium", "formula": "C9H26N4Zr", "spin": "singlet", "starts_relaxed": {"by the learned potential": 40, "by DFT, until clearly higher": 2}, "in_PBE0-D3(BJ)": {"bonds_to_the_centre": [{"ligand": "NMe2", "count": 3, "distances_Å": {"Zr–N": 2.056}, "bond_order": 0.94, "relaxed_force_constant_N_per_m": 270, "ligand's_intrinsic_charge_e": -0.35}, {"ligand": "NEtMe", "count": 1, "distances_Å": {"Zr–N": 2.048}, "bond_order": 0.95, "relaxed_force_constant_N_per_m": 270, "ligand's_intrinsic_charge_e": -0.33}], "angles_degrees": {"N–Zr–N": [106, 108, 109, 111, 112]}, "centre's_charge_e": {"intrinsic": 1.37, "Bader": 2.39}, "dipole_moment_D": 0.37, "highest_filled_level_eV": -5.7, "orbital_gap_eV": 5.41, "zero_point_energy_kJ_per_mol": 926.7, "entropy_at_298_K_J_per_mol_K": 651, "strongest_harmonic_infrared_bands_[cm⁻¹,km/mol]": [[986, 384], [1282, 260], [2952, 230], [2959, 686], [2991, 312]], "atoms_Å": "Zr 0.000 0.000 0.000; C -0.302 -0.238 3.080; N 0.296 0.470 1.979; C 1.085 1.591 2.423; H -0.965 0.409 3.674; H 0.457 -0.642 3.767; H -0.904 -1.080 2.726; H 1.513 2.127 1.571; H 1.919 1.274 3.067; H 0.488 2.311 3.002; C -2.998 -0.261 -1.005; N -1.866 -0.810 -0.308; C -2.133 -2.127 0.211; H -2.768 0.730 -1.402; H -3.877 -0.163 -0.350; H -3.300 -0.893 -1.855; H -2.429 -2.829 -0.583; H -1.243 -2.547 0.692; H -2.940 -2.123 0.959; C 1.186 -2.278 -1.613; N 1.387 -1.438 -0.460; C 2.591 -1.774 0.253; H 1.131 -3.343 -1.340; H 0.250 -2.025 -2.123; H 1.999 -2.172 -2.346; H 2.587 -2.821 0.592; H 2.707 -1.140 1.134; H 3.486 -1.646 -0.376; C 2.022 1.147 -2.729; C 1.083 2.198 -2.176; N 0.245 1.697 -1.120; C -0.687 2.691 -0.639; H 2.669 0.746 -1.946; H 2.652 1.571 -3.513; H 1.464 0.312 -3.157; H 1.669 3.059 -1.815; H 0.457 2.589 -2.994; H -1.297 2.297 0.189; H -1.388 3.019 -1.420; H -0.179 3.585 -0.250"}}, {"species": "Zr(NMe2)2(NEtMe)", "name": "bis(dimethylamido)(ethylmethylamido)zirconium", "formula": "C7H20N3Zr", "spin": "doublet", "⟨S²⟩_in_ωB97M-V": 0.752, "starts_relaxed": {"by the learned potential": 32, "by DFT, until clearly higher": 2}, "in_PBE0-D3(BJ)": {"bonds_to_the_centre": [{"ligand": "NMe2", "count": 2, "distances_Å": {"Zr–N": 2.039}, "bond_order": 1.01, "relaxed_force_constant_N_per_m": 281, "ligand's_intrinsic_charge_e": -0.33}, {"ligand": "NEtMe", "count": 1, "distances_Å": {"Zr–N": 2.038}, "bond_order": 1.01, "relaxed_force_constant_N_per_m": 282, "ligand's_intrinsic_charge_e": -0.32}], "angles_degrees": {"N–Zr–N": [119, 120]}, "centre's_charge_e": {"intrinsic": 0.97, "Bader": 1.82}, "centre's_intrinsic_spin_population": 1.07, "dipole_moment_D": 0.18, "highest_filled_level_eV": -3.88, "orbital_gap_eV": 3.02, "zero_point_energy_kJ_per_mol": 714.2, "entropy_at_298_K_J_per_mol_K": 571, "strongest_harmonic_infrared_bands_[cm⁻¹,km/mol]": [[982, 190], [1216, 130], [2969, 608], [3006, 152], [3071, 114]], "atoms_Å": "Zr 0.000 0.000 0.000; C 2.478 -0.572 -1.633; N 1.699 -1.010 -0.502; C 2.279 -2.161 0.138; H 2.580 -1.365 -2.388; H 3.492 -0.262 -1.341; H 2.004 0.278 -2.134; H 3.305 -1.958 0.478; H 2.326 -3.027 -0.539; H 1.703 -2.455 1.018; C -1.593 2.508 -0.528; N -0.292 1.903 -0.670; C 0.651 2.795 -1.292; H -1.566 3.400 0.115; H -2.006 2.813 -1.500; H -2.310 1.807 -0.088; H 1.642 2.338 -1.355; H 0.344 3.073 -2.310; H 0.762 3.727 -0.719; C -3.761 -0.366 1.655; C -2.324 -0.102 2.084; N -1.327 -0.814 1.316; C -1.291 -2.231 1.586; H -4.027 -1.418 1.765; H -4.457 0.216 2.263; H -3.906 -0.093 0.607; H -2.212 -0.350 3.150; H -2.123 0.973 2.011; H -2.228 -2.737 1.325; H -0.507 -2.717 0.995; H -1.082 -2.439 2.646"}}, {"species": "NMe2", "name": "dimethylaminyl radical", "formula": "C2H6N", "smiles": "C[N]C", "spin": "doublet", "⟨S²⟩_in_ωB97M-V": 0.754}], "run_times": ["search over shapes, conformers and spins, with the learned potential OrbMol-v2, 3 runs (9 to 40 atoms): 11 to 653 s each on 4 vCPUs (AMD EPYC).", "PBE0-D3(BJ) relaxations and vibrations, in the DFT code, 2 runs (31 to 40 atoms): 848 to 1,149 s each on 16 vCPUs (AMD EPYC).", "single points in four functionals, with PBE0's charges and bond orders, in the DFT code, 2 runs (31 to 40 atoms): 431 to 435 s each on 16 vCPUs (AMD EPYC).", "PBE0-D3(BJ) relaxations and vibrations, in the DFT code (9 atoms): 16 s on 4 vCPUs (AMD EPYC).", "single points in four functionals, with PBE0's charges and bond orders, in the DFT code (9 atoms): 31 s on 4 vCPUs (AMD EPYC).", "PBE0 single points without and with spin–orbit coupling, in the DFT code (40 atoms): 46 s on 16 vCPUs (AMD EPYC).", "CCSD(T) in a triple-zeta basis, and MP2 in a quadruple-zeta one, in the DFT code (40 atoms): 149 s on one H100.", "PBE0 single points without and with spin–orbit coupling, in the DFT code (31 atoms): 311 s on 8 vCPUs (AMD EPYC).", "CCSD(T) in a triple-zeta basis, and MP2 in a quadruple-zeta one, in the DFT code (31 atoms): 174 s on one H200.", "PBE0 single points without and with spin–orbit coupling, in the DFT code (9 atoms): 23 s on 4 vCPUs (AMD EPYC).", "CCSD(T) in a triple-zeta basis, and MP2 in a quadruple-zeta one, in the DFT code (9 atoms): 28 s on 8 vCPUs (AMD EPYC).", "PBE0-D3(BJ) single points of the two unrelaxed fragments, in the DFT code (31 atoms): 26 s on 16 vCPUs (AMD EPYC)."]}